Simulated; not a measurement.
{"property": "segregation of a dopant, solute or vacancy to a planar fault", "host": "Ru", "host_structure": "hcp", "fault": "I1 stacking fault on (0 0 0 1)", "guest": "Sc on a site of Ru", "series": ["Guests on sites of Ru at the I1 stacking fault on (0 0 0 1) in hcp Ru"], "definition": "A segregation energy is that of the cell with the guest at a site, less that with it at the reference, 10.7 Å from the fault's middle. A negative one means that the fault binds the guest.", "method": "r²SCAN, with plane waves and PAW, in a fixed periodic cell of 132 sites, in which the faults lie 23 Å apart and the guest 9.4 Å from its images. The learned potential PET-MAD, which knows no charge, relaxed 15 starts, with the guest or its neighbours pushed off each site. r²SCAN relaxed every atom, from each ideal site, keeping each start's symmetry. The plane waves faded out smoothly about a cutoff of 450 eV, with Gaussian smearing of 0.2 eV, and energies are taken to zero width. It was relaxed on 4×4×1 k-points, and its energy is on 7×7×2. The DFT code's search for lower electronic states ran on each final structure, on the coarser mesh, and included magnetic ones. PBEsol and RPBE repeated the main sites as single points on r²SCAN's structures, at 360 and 360 eV. The structures were scaled by 0.996 for PBEsol and 1.011 for RPBE, which brings the pure host to that functional's own volume. There is no spin–orbit coupling, and no vibration or temperature. Neighbours are listed out to 3.22 Å, or to 1.22 times the nearest one's distance if that is more.", "known_errors": "No segregation energy has been checked directly. The changes that they imply in an intrinsic fault's energy missed their check against four measured alloys of Cu and Ag, with 5 to 10% of solute: all fell, as measured, but the median error was 75% (8 mJ/m²), and the three of Cu fell too far. Wider or longer cells, or denser k-meshes, moved the energies of ten substitutional solutes in nonmagnetic elemental metals by 0.005 eV (5%) on average, and at most by 0.02. Larger cells weren't tried in compounds. A search with three times the starts and no symmetry changed one of 13 cases drawn at random, none of them an interstitial, by over 0.01 eV. That was Ni in TiN, by 0.06, which can leave its site in several directions. A metal's expansion is an estimate, corrected by the finer mesh's stress and a guessed stiffness, and can differ by 0.05 Å from its relaxed structure's.", "doubts": ["Some of these results are doubtful; see the notes after them."], "segregation_energy_on_the_site_nearest_the_fault's_middle_eV": {"r2SCAN": -0.381, "PBEsol": -0.361, "RPBE": -0.36}, "agreement": "The methods agree on the sign. They span 0.021, or 6% of their mean size.", "sites": [{"height_ang": 0.0, "segregation_energy_eV": {"r2SCAN": -0.381, "PBEsol": -0.361, "RPBE": -0.36}, "r2SCAN": {"without_the_guest": {"stacking": "cubic", "neighbours_ang": "6 Ru at 2.673, 6 Ru at 2.704", "bader_charge_e": -0.01}, "neighbours_ang": "4 Ru at 2.722, 2 Ru at 2.728, 4 Ru at 2.786, 2 Ru at 2.791", "move_off_the_site_ang": 0.0, "bader_charge_e": 1.51, "segregation_on_the_coarser_mesh_eV": -0.412}}, {"height_ang": -2.17, "segregation_energy_eV": {"r2SCAN": -0.251, "PBEsol": -0.23, "RPBE": -0.232}, "r2SCAN": {"without_the_guest": {"stacking": "hexagonal", "neighbours_ang": "3 Ru at 2.622, 3 Ru at 2.673, 6 Ru at 2.704", "bader_charge_e": 0.0}, "neighbours_ang": "6 Ru at 2.730, 6 Ru at 2.746", "move_off_the_site_ang": 0.07, "bader_charge_e": 1.51, "segregation_on_the_coarser_mesh_eV": -0.288}}, {"height_ang": -4.28, "segregation_energy_eV": {"r2SCAN": 0.058}, "r2SCAN": {"without_the_guest": {"stacking": "hexagonal", "neighbours_ang": "3 Ru at 2.622, 3 Ru at 2.643, 6 Ru at 2.704", "bader_charge_e": 0.01}, "neighbours_ang": "3 Ru at 2.680, 3 Ru at 2.711, 6 Ru at 2.742", "move_off_the_site_ang": 0.01, "bader_charge_e": 1.49, "segregation_on_the_coarser_mesh_eV": 0.035}}, {"height_ang": -8.55, "segregation_energy_eV": {"r2SCAN": -0.035}, "r2SCAN": {"without_the_guest": {"stacking": "hexagonal", "neighbours_ang": "3 Ru at 2.641, 3 Ru at 2.649, 6 Ru at 2.704", "bader_charge_e": 0.0}, "neighbours_ang": "6 Ru at 2.708, 6 Ru at 2.746", "move_off_the_site_ang": 0.01, "bader_charge_e": 1.5, "segregation_on_the_coarser_mesh_eV": -0.059}}, {"height_ang": -10.68, "role": "the reference", "stands_at_eV": 0.0, "r2SCAN": {"without_the_guest": {"stacking": "hexagonal", "neighbours_ang": "6 Ru at 2.640, 6 Ru at 2.704", "bader_charge_e": 0.0}, "neighbours_ang": "3 Ru at 2.698, 3 Ru at 2.708, 6 Ru at 2.744", "move_off_the_site_ang": 0.01, "bader_charge_e": 1.49}}], "change_in_the_fault's_energy_for_each_percent_of_those_sites_mJ_per_m2": {"about": "It's an estimate for dilute guests spread at random, with no segregation. One part sums the energies on the 5 atomic planes of Ru nearest the fault, and is uncertain by about 4.4, from the reference alone. The other is from the fault's own stress, as each per cent changes the lattice by +0.121%, taken as alike along all axes.", "r2SCAN": -17.7, "its_parts": {"from_the_sites": -19.4, "from_the_lattice": 1.7}}, "relaxation_volume_at_the_reference_from_the_cell's_pressure_r2SCAN_ang3": 4.9, "clean_fault_r2SCAN": {"energy_mJ_per_m2": 353, "expansion_along_the_normal_ang": 0.04, "volume_for_each_site_ang3": 13.52}, "perfect_crystal_r2SCAN": {"space_group": "P6_3/mmc (194)", "unstrained_cell_to_which_the_indices_refer": {"a_ang": 2.704, "b_ang": 2.704, "c_ang": 4.263, "alpha": 90.0, "beta": 90.0, "gamma": 120.0}, "bulk_modulus_at_fixed_shape_and_sites_GPa": 338}, "structures_r2SCAN": {"about": "The atoms are those nearest the guest, in Å from it, with z along the fault's normal.", "cell_ang": [[8.113, -4.684, 0.0], [0.0, 9.368, 0.0], [-1.352, 0.781, 23.483]], "at_a_height_of_0.0_ang": ["Sc 0.000 0.000 0.000", "Ru 0.004 1.584 -2.214", "Ru 1.370 0.795 2.214", "Ru -1.370 -0.795 -2.214", "Ru -0.004 -1.584 2.214", "Ru -1.377 0.795 2.217", "Ru 1.377 -0.795 -2.217", "Ru 2.786 0.001 0.003", "Ru 1.392 -2.413 0.003", "Ru -2.786 -0.001 -0.003", "Ru -1.392 2.413 -0.003", "Ru 1.395 2.417 0.000", "Ru -1.395 -2.417 0.000", "Ru 2.686 -1.551 2.162", "Ru -2.686 1.551 -2.162", "Ru -0.003 3.109 2.162", "Ru 2.694 1.552 -2.162", "Ru -2.694 -1.552 2.162", "Ru 0.003 -3.109 -2.162", "Ru 0.007 -0.004 -4.276", "Ru -0.007 0.004 4.276", "Ru 1.345 -3.899 2.182", "Ru -1.345 3.899 -2.182", "Ru 1.355 3.900 -2.182", "Ru 2.700 3.123 2.182", "Ru -2.700 -3.123 -2.182", "Ru -1.355 -3.900 2.182", "Ru 2.708 -3.123 -2.181", "Ru 4.058 -0.784 -2.181", "Ru -4.058 0.784 2.181"], "at_the_reference": ["Sc 0.000 0.000 0.000", "Ru -1.372 0.792 2.182", "Ru 1.380 0.794 2.180", "Ru 0.003 -1.592 2.180", "Ru 1.368 0.798 -2.196", "Ru -0.008 -1.584 -2.196", "Ru -1.378 0.795 -2.196", "Ru 2.743 -0.004 -0.008", "Ru 1.375 -2.373 -0.008", "Ru 1.366 2.381 -0.008", "Ru -1.379 -2.373 -0.008", "Ru -2.745 -0.005 -0.010", "Ru -1.369 2.380 -0.010", "Ru -2.691 -1.559 2.116", "Ru 0.004 3.110 2.116", "Ru 2.689 -1.553 -2.133", "Ru 2.700 -1.559 2.117", "Ru -2.699 -1.554 -2.133", "Ru -0.004 3.114 -2.133", "Ru 0.004 -0.002 4.248", "Ru -0.010 0.006 -4.257", "Ru -4.053 0.783 2.131", "Ru -2.704 3.118 2.131", "Ru 4.052 0.787 -2.147", "Ru 1.353 -3.909 2.131", "Ru 1.344 -3.903 -2.147", "Ru -2.714 3.126 -2.148", "Ru 4.053 2.341 -0.009", "Ru -0.001 -4.681 -0.009", "Ru -4.056 2.342 -0.009"]}, "notes_on_the_results": {"doubts": ["The two farthest sites differ by 0.035 eV, or 9% of the largest energy near the fault, so the reference is that uncertain."]}, "run_times": ["r²SCAN relaxation of the perfect crystal, in the DFT code (2 atoms): 19 s on 8 vCPUs (AMD EPYC).", "r²SCAN relaxation of a fault, with single points of it and of the perfect crystal, in the DFT code (11 atoms): 214 s on 16 vCPUs (AMD EPYC).", "a search of a guest's sites and forms on the learned potential PET-MAD (132 atoms): 52 s on 16 vCPUs (AMD EPYC).", "r²SCAN runs of the wide cell without a guest, in the DFT code, 2 runs (132 atoms): 162 to 324 s each on 16 vCPUs (AMD EPYC).", "r²SCAN relaxation and single point of a guest at one site, in the DFT code, 5 runs (132 atoms): 2,007 to 3,078 s each on 16 vCPUs (AMD EPYC).", "PBEsol search for the perfect crystal's volume, in the DFT code (2 atoms): 7 s on 8 vCPUs (AMD EPYC).", "PBEsol single points on r²SCAN's structures, in the DFT code, 3 runs (132 atoms): 468 to 1,315 s each on 16 vCPUs (AMD EPYC).", "RPBE search for the perfect crystal's volume, in the DFT code (2 atoms): 9 s on 8 vCPUs (AMD EPYC).", "RPBE single points on r²SCAN's structures, in the DFT code, 3 runs (132 atoms): 460 to 1,036 s each on 16 vCPUs (AMD EPYC)."]}